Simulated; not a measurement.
{"formula": "Rb2Pb2TeO6", "space_group": "C2/m", "property": "spin–orbit splittings at the band edges", "method": {"name": "r²SCAN with spin–orbit coupling", "program": "dft", "known_error": "In our tests on 11 semiconductors with no atom heavier than tellurium, r²SCAN's split-off energies were typically 5% under the measured ones (in Carrier and Wei, arXiv:cond-mat/0403409), while its gaps are usually too narrow, and its spin splittings have had only one test against measurement (Sakano et al., arXiv:1205.3005)."}, "notes": ["The bands, and so the gap, were made self-consistent with spin–orbit coupling, with no atom moved.", "The crystal has an inversion, which with time reversal keeps every level twofold, so no band's spins are split.", "Coordinates of k are in the reciprocal axes of the conventional cell.", "The remaining notes are on the crystal's structure and ground state.", "The gap in r²SCAN is typically 20 to 30% too narrow, by our tests.", "With spin–orbit coupling a gap in r²SCAN is usually too narrow, so it needn't be nearer the real one than the gap without."], "structure": {"cell": {"a": 6.571, "b": 10.051, "c": 6.825, "beta": 108.14}, "sites": [["Rb", "4g", 0, 0.1854, 0], ["Pb", "4h", 0, 0.3362, 0.5], ["Te", "2c", 0, 0, 0.5], ["O", "4i", 0.1642, 0, 0.3126], ["O", "8j", 0.1856, 0.1425, 0.6636]], "relaxed_in": "r²SCAN", "starting_structure": "a calculated one from the Alexandria database"}, "values": {"r²SCAN_gap_without_the_coupling_eV": 1.92, "r²SCAN_gap_with_the_coupling_eV": 1.76, "valence_top_at": "zone-boundary point k = (0, 0, 0.5)", "conduction_bottom_at": "zone-boundary point k = (0, 0, 0.5)", "valence_spin_splitting_meV": 0, "valence_spin_splitting_coefficient_α_eV_Å": 0, "conduction_spin_splitting_meV": 0, "conduction_spin_splitting_coefficient_α_eV_Å": 0}, "ground_state": {"method": "r²SCAN", "program": "dft", "energy_above_hull_meV_per_atom": 66, "magnetic_order": "none"}, "notes_on_the_results": {"notes": ["Without the coupling, neither edge is a threefold level that lies clear of the other bands, so no split-off energy is given."]}, "run_times": {"this_property": ["r²SCAN+SOC single point with band energies (11 atoms, 45 k-points, with a search for the band edges over many further k-points): 7 s on 16 vCPUs (AMD EPYC)."]}}